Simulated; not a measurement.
{"material": "amorphous SiO₂/largely crystalline HfO₂ with an oxide layer of 50% La and 50% U", "family": "dipole layers between amorphous silica and largely crystalline hafnia", "design": {"dopant": "U", "codopant": "La", "share": 50}, "added_cations_1e14_per_cm2": {"La": 3.63, "U": 3.63}, "method": "Learned potentials made this structure. NEP89 quenched the two films, and PET-MAD relaxed them, and then, with every mass set to 25 u, melted the middle of the stack at 5000 K, held it at 3200 K for 4.5 ps, cooled it to 1400 K in 9 ps and then to 100 K, and relaxed it. r²SCAN at 500 eV (PAW, Γ point, dipole correction) then relaxed it for up to 12 steps, towards 0.12 eV/Å. Atoms tagged 0 stayed where the potentials put them, and those tagged 2 moved as one body. The undoped stacks' and crystalline oxides' values were calculated beforehand in the DFT code, with the same PAW files. A threshold shift is the vacuum step of a blank, which is the same stack with a layer of HfO₂, less this stack's.", "check_against_measurements": "This method missed its check: for six elements, differences between mean shifts were 0.32 V off, where 0.25 was allowed and predicting no change gives 0.44. That supports a large change's direction, and not its size. The other quantities are unchecked. No measured shift was compared for U.", "limits": "There is no silicon channel, gate metal or fixed charge, and the layer was put at the interface by hand. The potentials have no explicit long-range electrostatics. PET-MAD's energies favour large dipoles more than r²SCAN's do, so it probably exaggerates differences between layers. The slab's free faces can set its gap. The melt's height is fixed by an assumed volume for each oxide, which the added thickness mostly repeats.", "note": "This is one small glass. Its step scatters from glass to glass by 0.6 to 1.2 V, depending on the layer, so only the mean of many is a prediction. A state's shares are as the DFT code divides it among the atoms, and another division would give other shares.", "zero_of_the_shifts": "The blank only adds HfO₂ to HfO₂, which should shift nothing, yet its vacuum step lies 0.26 ± 0.05 V from that of the stack with no layer, for an unknown cause. So the zero of these shifts is unsure by about that much, and those from the blank were mostly more negative than the measured ones.", "threshold_shift_of_all_cells_V": {"mean": -0.339, "standard_error": 0.064, "cells": 125, "mean_from_the_stack_with_no_layer": -0.081}, "r2SCAN": {"vacuum_step_hafnia_less_silica_eV": -1.411, "slab_gap_eV": 1.102, "highest_filled_state_shares": {"Si": 0.0, "O": 0.82, "Hf": 0.02, "U": 0.15, "La": 0.01}, "lowest_empty_state_shares": {"Si": 0.0, "O": 0.09, "Hf": 0.0, "U": 0.91, "La": 0.0}, "threshold_shift_V": 0.163, "largest_force_left_eV_per_angstrom": 0.069, "dopants": {"La": {"effective_coordination_number": 5.76, "oxygen_bond_angstrom": 2.417, "share_of_its_oxygens_on_Si": 0.32, "share_of_its_oxygens_on_Hf": 0.55}, "U": {"effective_coordination_number": 4.82, "oxygen_bond_angstrom": 2.025, "share_of_its_oxygens_on_Si": 0.23, "share_of_its_oxygens_on_Hf": 0.59}}, "Si_O_Si_bridges": 42, "oxygens_on_one_Si": 12, "O_O_bonds": 0}, "structure_from_the_learned_potentials": {"cell_angstrom": [10.5, 10.5, 30.0], "elements": "Si O O O O O O Si O Si O O Si O Si Si O O O O O O O Si O Si Si Si O Si O O Si O Si O O O Si Si O O O O O O Si Si O O O O O O Si Si O O O O O Si Si O O O O Si O Si O Si Hf O O Hf O O Hf Hf Hf O O Hf O O Hf O O O O O O Hf Hf O O Hf O O O O O O O O Hf O O Hf O O Hf Hf O O Hf O O O O O O Hf O Hf O O O Hf O O O Hf Hf Hf Hf O O O O O Hf Hf O O U O O O U O U La O O O O O O O O U La O La O O O La", "tags": "11101010101011101001100101010110001111101001011000011100110100110100000121111222111222112121221211121112111222122122121122212111121221212121222211111111111111111111111111", "positions_angstrom": [[10.024, 8.34, 16.429], [2.376, 10.411, 11.141], [9.81, 6.959, 17.341], [4.388, 4.452, 6.08], [3.653, 8.563, 9.685], [7.135, 4.186, 6.013], [1.948, 2.308, 11.991], [8.097, 5.47, 6.389], [4.434, 3.718, 10.36], [2.338, 1.19, 5.825], [6.113, 1.531, 9.832], [5.652, 2.505, 7.458], [5.041, 7.774, 9.624], [7.512, 6.618, 9.874], [10.354, 5.602, 12.029], [0.326, 8.301, 8.45], [8.467, 8.46, 11.433], [5.387, 7.601, 8.058], [7.51, 8.94, 6.991], [7.358, 3.298, 13.178], [3.572, 2.729, 16.557], [2.685, 3.723, 7.793], [7.8, 0.941, 7.582], [0.611, 2.619, 11.124], [9.202, 10.196, 5.436], [4.621, 2.115, 10.367], [0.176, 9.542, 5.767], [2.44, 6.602, 12.873], [9.549, 5.746, 5.688], [2.847, 0.99, 12.271], [10.1, 6.47, 10.678], [5.148, 8.707, 5.796], [6.307, 1.23, 8.23], [0.181, 9.492, 7.382], [2.452, 8.885, 10.699], [6.496, 7.113, 12.544], [9.301, 8.272, 8.981], [5.057, 4.791, 12.568], [7.352, 5.135, 9.169], [5.132, 10.328, 6.052], [8.93, 5.771, 12.801], [1.743, 5.409, 5.852], [5.978, 4.854, 8.294], [0.144, 4.105, 11.587], [0.517, 6.892, 7.66], [3.523, 1.656, 9.303], [4.245, 5.08, 11.18], [0.481, 6.482, 6.086], [0.49, 7.967, 5.3], [2.345, 2.781, 5.367], [3.814, 0.568, 5.507], [6.021, 8.727, 10.505], [1.201, 8.561, 9.745], [9.915, 1.596, 11.361], [2.765, 4.144, 6.222], [6.256, 7.944, 6.728], [7.426, 4.22, 10.503], [4.842, 6.313, 10.326], [8.501, 5.274, 7.964], [4.401, 1.446, 11.82], [6.557, 0.323, 5.39], [7.849, 10.387, 6.32], [6.892, 8.532, 11.863], [2.549, 8.038, 12.083], [1.267, 0.123, 5.195], [1.058, 2.637, 9.545], [5.297, 0.058, 7.678], [2.272, 2.344, 8.538], [1.971, 1.234, 7.408], [5.749, 4.013, 6.904], [7.004, 6.656, 6.109], [8.872, 7.436, 10.249], [9.938, 2.224, 24.37], [9.074, 7.856, 15.163], [7.205, 3.978, 21.155], [8.629, 5.858, 15.86], [9.322, 1.782, 17.242], [3.54, 3.973, 24.796], [2.098, 7.471, 23.274], [4.689, 5.721, 24.362], [5.705, 5.564, 20.731], [7.112, 9.337, 19.075], [6.778, 7.492, 21.039], [9.936, 5.723, 24.378], [5.938, 5.722, 22.778], [5.98, 0.471, 24.744], [0.765, 2.151, 20.617], [9.35, 4.281, 14.968], [8.788, 7.474, 24.805], [7.148, 0.476, 21.2], [8.792, 0.48, 24.804], [1.881, 0.399, 21.18], [8.789, 3.972, 24.8], [4.687, 9.218, 24.368], [0.571, 9.358, 20.646], [0.688, 9.216, 22.793], [3.71, 0.022, 17.362], [8.286, 4.113, 19.258], [0.866, 6.277, 13.087], [0.731, 3.975, 24.743], [10.084, 3.642, 20.031], [4.706, 5.013, 16.87], [1.647, 5.811, 18.916], [3.216, 9.22, 22.98], [8.435, 4.51, 17.336], [4.128, 6.221, 19.769], [2.855, 7.531, 18.989], [8.467, 2.224, 22.981], [0.732, 0.473, 24.743], [7.353, 7.473, 23.271], [6.834, 5.718, 14.865], [3.54, 7.471, 24.795], [9.939, 9.222, 24.38], [5.907, 9.398, 20.713], [8.466, 9.225, 22.993], [3.212, 5.722, 22.979], [8.446, 2.664, 15.687], [0.695, 2.222, 22.787], [9.385, 8.425, 20.085], [9.99, 0.603, 20.012], [0.686, 5.726, 22.791], [3.219, 2.22, 22.986], [5.981, 3.978, 24.743], [5.929, 2.173, 20.619], [3.541, 0.469, 24.799], [3.302, 0.338, 19.308], [4.221, 8.907, 19.702], [8.4, 1.094, 14.429], [2.052, 1.988, 19.142], [7.354, 0.474, 23.276], [9.255, 5.942, 19.876], [8.465, 5.724, 22.99], [5.98, 7.468, 24.739], [8.479, 0.562, 18.484], [7.351, 3.974, 23.271], [0.628, 5.554, 20.576], [4.687, 2.221, 24.375], [3.544, 7.471, 17.116], [5.941, 2.228, 22.792], [6.85, 0.516, 17.109], [0.73, 7.474, 24.752], [5.941, 9.217, 22.786], [2.102, 3.971, 23.27], [2.103, 0.47, 23.272], [1.569, 7.466, 21.014], [4.702, 3.807, 20.633], [4.998, 6.509, 15.89], [2.792, 5.476, 11.72], [9.112, 9.385, 17.337], [7.466, 2.24, 19.219], [8.135, 7.496, 18.86], [2.718, 0.411, 13.725], [7.046, 5.12, 12.685], [3.032, 9.395, 15.321], [0.968, 8.817, 16.053], [5.197, 0.38, 15.076], [4.638, 0.576, 20.854], [6.521, 2.957, 15.983], [7.119, 7.186, 17.149], [6.811, 9.786, 12.838], [6.849, 5.608, 19.137], [4.796, 1.961, 18.81], [5.107, 1.582, 16.648], [7.323, 9.653, 15.188], [1.744, 9.32, 19.05], [3.294, 3.975, 18.73], [5.337, 8.17, 15.129], [3.281, 6.674, 14.234], [1.835, 3.976, 21.138], [7.89, 1.307, 12.112]]}, "structure_after_r2SCAN": {"cell_angstrom": [10.5, 10.5, 30.0], "elements": "Si O O O O O O Si O Si O O Si O Si Si O O O O O O O Si O Si Si Si O Si O O Si O Si O O O Si Si O O O O O O Si Si O O O O O O Si Si O O O O O Si Si O O O O Si O Si O Si Hf O O Hf O O Hf Hf Hf O O Hf O O Hf O O O O O O Hf Hf O O Hf O O O O O O O O Hf O O Hf O O Hf Hf O O Hf O O O O O O Hf O Hf O O O Hf O O O Hf Hf Hf Hf O O O O O Hf Hf O O U O O O U O U La O O O O O O O O U La O La O O O La", "tags": "11101010101011101001100101010110001111101001011000011100110100110100000121111222111222112121221211121112111222122122121122212111121221212121222211111111111111111111111111", "positions_angstrom": [[9.948, 8.21, 16.4], [2.399, 10.402, 11.137], [9.695, 6.831, 17.312], [4.388, 4.452, 6.08], [3.634, 8.472, 9.758], [7.135, 4.186, 6.013], [1.931, 2.304, 11.988], [8.097, 5.47, 6.389], [4.437, 3.701, 10.359], [2.338, 1.19, 5.825], [6.097, 1.517, 9.834], [5.652, 2.505, 7.458], [5.045, 7.744, 9.622], [7.558, 6.527, 9.961], [10.324, 5.527, 12.056], [0.326, 8.301, 8.45], [8.497, 8.426, 11.435], [5.387, 7.601, 8.058], [7.51, 8.94, 6.991], [7.3, 3.382, 13.094], [3.53, 2.622, 16.441], [2.685, 3.723, 7.793], [7.8, 0.941, 7.582], [0.601, 2.576, 11.102], [9.202, 10.196, 5.436], [4.606, 2.095, 10.372], [0.176, 9.542, 5.767], [2.397, 6.551, 12.838], [9.549, 5.746, 5.688], [2.83, 0.985, 12.28], [10.141, 6.436, 10.721], [5.148, 8.707, 5.796], [6.307, 1.23, 8.23], [0.181, 9.492, 7.382], [2.421, 8.869, 10.727], [6.471, 7.186, 12.558], [9.299, 8.215, 8.981], [5.004, 4.817, 12.572], [7.365, 5.088, 9.163], [5.132, 10.328, 6.052], [8.9, 5.732, 12.832], [1.743, 5.409, 5.852], [5.978, 4.854, 8.294], [0.058, 4.026, 11.602], [0.517, 6.892, 7.66], [3.513, 1.644, 9.305], [4.221, 5.068, 11.156], [0.481, 6.482, 6.086], [0.49, 7.967, 5.3], [2.345, 2.781, 5.367], [3.814, 0.568, 5.507], [6.07, 8.712, 10.427], [1.181, 8.582, 9.75], [9.943, 1.499, 11.284], [2.765, 4.144, 6.222], [6.256, 7.944, 6.728], [7.438, 4.122, 10.459], [4.914, 6.277, 10.342], [8.501, 5.274, 7.964], [4.38, 1.451, 11.832], [6.557, 0.323, 5.39], [7.849, 10.387, 6.32], [6.913, 8.558, 11.803], [2.435, 8.027, 12.122], [1.267, 0.123, 5.195], [1.055, 2.657, 9.533], [5.297, 0.058, 7.678], [2.272, 2.344, 8.538], [1.971, 1.234, 7.408], [5.749, 4.013, 6.904], [7.004, 6.656, 6.109], [8.913, 7.387, 10.268], [9.739, 2.011, 24.271], [9.039, 7.733, 15.104], [7.036, 3.786, 21.05], [8.588, 5.732, 15.766], [9.243, 1.672, 17.311], [3.341, 3.76, 24.698], [1.899, 7.259, 23.176], [4.49, 5.508, 24.264], [5.54, 5.363, 20.632], [6.934, 9.088, 18.962], [6.617, 7.285, 20.946], [9.737, 5.511, 24.28], [5.739, 5.51, 22.679], [5.781, 0.258, 24.645], [0.611, 1.95, 20.513], [9.361, 4.141, 14.952], [8.59, 7.262, 24.706], [6.976, 0.259, 21.081], [8.593, 0.268, 24.706], [1.722, 0.201, 21.082], [8.59, 3.759, 24.701], [4.488, 9.006, 24.27], [0.43, 9.16, 20.549], [0.489, 9.004, 22.694], [3.579, -0.127, 17.225], [8.137, 3.899, 19.163], [0.856, 6.15, 13.12], [0.532, 3.762, 24.644], [9.93, 3.452, 19.938], [4.714, 4.91, 16.863], [1.496, 5.616, 18.808], [3.017, 9.008, 22.882], [8.325, 4.38, 17.255], [3.982, 6.038, 19.663], [2.711, 7.337, 18.867], [8.268, 2.012, 22.882], [0.533, 0.261, 24.644], [7.154, 7.261, 23.173], [6.798, 5.596, 14.753], [3.341, 7.259, 24.697], [9.74, 9.01, 24.281], [5.729, 9.191, 20.61], [8.268, 9.013, 22.895], [3.013, 5.509, 22.881], [8.417, 2.568, 15.729], [0.496, 2.01, 22.689], [9.222, 8.272, 19.976], [9.841, 0.405, 19.955], [0.487, 5.514, 22.692], [3.02, 2.008, 22.888], [5.782, 3.766, 24.645], [5.741, 1.971, 20.512], [3.342, 0.257, 24.701], [3.147, 0.15, 19.174], [4.059, 8.717, 19.583], [8.386, 1.066, 14.39], [1.891, 1.792, 19.032], [7.155, 0.262, 23.178], [9.104, 5.749, 19.804], [8.266, 5.512, 22.891], [5.781, 7.256, 24.64], [8.344, 0.381, 18.436], [7.152, 3.762, 23.172], [0.494, 5.347, 20.476], [4.488, 2.009, 24.277], [3.487, 7.31, 17.024], [5.742, 2.015, 22.694], [6.786, 0.344, 17.015], [0.531, 7.261, 24.654], [5.742, 9.005, 22.687], [1.903, 3.759, 23.172], [1.904, 0.258, 23.174], [1.408, 7.259, 20.922], [4.539, 3.616, 20.509], [4.975, 6.378, 15.836], [2.755, 5.488, 11.627], [9.026, 9.28, 17.248], [7.284, 2.054, 19.133], [7.974, 7.267, 18.808], [2.65, 0.404, 13.724], [6.993, 5.171, 12.566], [2.952, 9.244, 15.192], [0.918, 8.634, 16.06], [5.128, 0.216, 14.995], [4.466, 0.369, 20.753], [6.47, 2.814, 15.901], [7.004, 6.997, 17.023], [6.813, 9.844, 12.73], [6.711, 5.432, 19.038], [4.632, 1.758, 18.717], [5.034, 1.435, 16.552], [7.294, 9.562, 15.101], [1.588, 9.117, 18.95], [3.137, 3.776, 18.587], [5.296, 8.045, 15.09], [3.261, 6.603, 14.18], [1.676, 3.771, 21.037], [7.919, 1.363, 12.103]]}, "run_times": ["melt and quench of 2 cells with the learned potential PET-MAD, 64 runs (170 atoms): 2,102 to 7,234 s each on 4 vCPUs (AMD EPYC, Intel Xeon).", "r²SCAN relaxation, 128 runs (170 atoms): 391 to 4,549 s each on 16 vCPUs (AMD EPYC, Intel Xeon).", "HSE06 single point, 4 runs (170 atoms): 601 to 2,364 s each on 16 vCPUs (AMD EPYC, Intel Xeon)."]}